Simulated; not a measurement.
{"formula": "Cs2Y2ZrSe6", "space_group": "C2/m", "property": "effective masses", "method": {"name": "r²SCAN+rVV10 without spin–orbit coupling or phonons, as the bare bands' conductivity masses, averaged over each edge's carriers at 300 K", "program": "The DFT code and BoltzTraP2 26.3.1", "known_error": "In our tests against HSE06 with spin–orbit coupling, r²SCAN's mean masses were 8% off for the electrons of 12 semiconductors and 13% off for the holes of nine, which were mostly too light."}, "notes": ["A carrier's mass is the harmonic mean over directions.", "The distance to the next band is the least at one k-point, among the states within 0.1 eV of the edge.", "Coordinates of k are in the reciprocal axes of the conventional cell.", "The remaining notes are on the crystal's structure and ground state.", "The gap in r²SCAN+rVV10 is typically 20 to 30% too narrow, by our tests."], "values": {"electron_mass_mₑ": 0.73, "electron_masses_by_direction_mₑ": {"along b": 0.41, "at 12° from the normal to the bc plane": 0.88, "at 12° from c": 1.8}, "electron_density_of_states_mass_mₑ": 0.98, "effective_density_of_conduction_states_at_300_K_per_cm3": 2.4e+19, "conduction_bottom_at": "zone-boundary point k = (0, 1, 0)", "distance_to_the_next_conduction_band_eV": 0.27, "hole_mass_mₑ": 0.7, "hole_masses_by_direction_mₑ": {"along b": 0.47, "along a": 0.48, "normal to the ab plane": 21}, "hole_density_of_states_mass_mₑ": 1.7, "effective_density_of_valence_states_at_300_K_per_cm3": 5.7e+19, "valence_top_at": "Γ", "distance_to_the_next_valence_band_eV": 0.0}, "structure": {"cell": {"a": 7.044, "b": 12.16, "c": 8.813, "beta": 106.02}, "sites": [["Cs", "4g", 0, 0.1701, 0], ["Y", "4h", 0, 0.333, 0.5], ["Zr", "2c", 0, 0, 0.5], ["Se", "4i", 0.2556, 0, 0.3177], ["Se", "8j", 0.2233, 0.1582, 0.6836]], "relaxed_in": "r²SCAN+rVV10", "starting_structure": "a calculated one from the Alexandria database"}, "ground_state": {"method": "r²SCAN+rVV10", "program": "dft", "energy_above_hull_meV_per_atom": 0, "magnetic_order": "none"}, "run_times": {"this_property": ["r²SCAN+rVV10 single point with band energies, 5 runs (11 atoms, 24 k-points): from 7 s (bands at 55 k-points) to 63 s (bands at 320 k-points) on 16 vCPUs, summing to 2.7 min.", "BoltzTraP2, band interpolation and Boltzmann transport (11 atoms, 6 bands, 571 irreducible k-points): 6 s on 4 vCPUs (AMD EPYC).", "Together these used 43 vCPU-minutes."]}}